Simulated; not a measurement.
{"formula": "HoMnSi", "space_group": "Pnma", "property": "altermagnetism and spin splitting", "method": {"name": "r²SCAN", "program": "our DFT code", "known_error": "Its classing of a given order agreed with a second analysis for all 137 antiferromagnets in our tests, so it is as sure as the calculated order and structure."}, "notes": ["In the calculated order, spins are opposed in all of the Mn–Mn pairs at 3.04 Å and in none at 4.10 Å. The real crystal's pattern can be another.", "The class leaves out the moments of the 4f electrons that are held in the core, and so holds only while those have no order of their own.", "The remaining notes are on the crystal's structure and ground state.", "Ho is calculated as trivalent, with its 4f electrons held in the core, so their moment and levels are left out. Its PAW file is pslibrary's, regenerated with an added f projector that was set by agreement with VASP.", "r²SCAN can give a metal moments that are too large, or that the real one lacks, and can choose the wrong order.", "r²SCAN's large moments on Mn made several metals' volumes over 5% too large in our tests."], "caution": "The crystal's structure or ground state is in some doubt; see the notes after the results.", "values": {"is_altermagnet_without_4f_moments": false, "largest_spin_moment_within_a_sphere_without_4f_moments_μB": 3.59, "best_other_order_less_best_altermagnet_meV_per_magnetic_atom": -29}, "structure": {"cell": {"a": 6.927, "b": 4.102, "c": 7.91}, "sites": [["Ho", "4c", 0.0179, 0.25, 0.1842], ["Mn", "4c", 0.1455, 0.25, 0.5628], ["Si", "4c", 0.2786, 0.25, 0.8857]], "relaxed_in": "r²SCAN", "starting_structure": "a calculated one from the Materials Project"}, "ground_state": {"method": "r²SCAN", "program": "our DFT code", "energy_above_hull_meV_per_atom": 0, "magnetic_order_without_4f_moments": "antiferromagnetic"}, "notes_on_the_results": {"notes": ["It isn't an altermagnet, since an inversion takes one spin's atoms to the other's, which makes the two spins' bands the same at every k-point. Of the orders that were searched, the best altermagnet lies 29 meV per Mn higher. That compares the best order of each sort on the structure and k-points of the search's rougher runs, and so leaves out what each gains by relaxing.", "The remaining notes are on the crystal's structure and ground state.", "Learned potentials relaxed some other structures of this formula and put them higher, and DFT didn't calculate them, so one may still be lower."]}}